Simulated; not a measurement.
{"formula": "BaV3(BO3)4", "space_group": "P1", "property": "orbital make-up of the electronic states", "method": {"name": "r²SCAN+U (U = 1 eV on V), with Löwdin's projections of the states", "program": "our DFT code", "known_error": "In our tests on eleven compounds of Cr to Ni, VASP's U, which acts on other orbitals than our DFT code's, gave the d states 1 to 9 points more of the valence edge, in one made the lowest empty state another band's, and moved the d states' centre up by up to 0.4 eV and the anion's p down by up to 0.6 in the five where those were compared, while another choice of orbitals often changes a share by 10 to 60% of itself."}, "notes": ["Our DFT code projects the states on free atoms' orbitals, made orthogonal by Löwdin's method, and our own script averages over energy, so counts and shares are approximate.", "A shell's centre is the mean energy of the middle 80% of its filled states, over all its element's atoms, and its marks are the means around their 10% and 90% points. Its count includes its share of the bonds, so a formally empty shell has one too.", "What a shell has below the lowest energy that is counted, as in the 2s bands of N, O and F, is left out, so its count can be short.", "Energies are from the valence-band top, and states are counted down to −12 eV, or −17 for Ba 5p. A shell may have gaps between its marks, so its centre is a mean and needn't be a level. Weight in a distant band can pull a mark far out, and the centre too.", "The U lowers the filled states of the shell that it acts on and raises the empty ones, so these figures depend on its size.", "The shares of the highest filled and the lowest empty state are means over any states that are degenerate with them. Those within 0.3 eV can differ, since a flatter band nearby can outweigh that state.", "The rest of the states lies in shells that aren't named, such as most elements' outer s, or in no orbital, as between the atoms. Most metals' empty p shells aren't projected on, so their neighbours' counts and shares take in part of that weight.", "The empty d shell of Ba is projected on for the shares, and not for the counts.", "The d shell of Ba is wide enough to take in part of the neighbours' states, so its weight in the filled states can be too high.", "These states are calculated without spin–orbit coupling, which would split Ba 5p.", "The remaining notes are on the crystal's structure and ground state.", "In our tests on oxides, the gap in r²SCAN with a U missed measured ones by 0.5 eV on average, and was about as often too wide as too narrow.", "r²SCAN+U can choose the wrong magnetic order, or give one to a crystal that really has none.", "With a U, an order of the d orbitals can distort a crystal far more than it really does."], "caution": "The crystal's structure or ground state is in some doubt; see the notes after the results.", "structure": {"cell": {"a": 6.088, "b": 6.166, "c": 6.182, "alpha": 103.59, "beta": 103.27, "gamma": 102.89}, "sites": [["Ba", "1a", 0, 0, 0], ["V", "1a", 0.4389, 0.9916, 0.5547], ["V", "1a", 0.5517, 0.4365, 0.9904], ["V", "1a", 0.993, 0.5435, 0.441], ["B", "1a", 0.0569, 0.4976, 0.9378], ["B", "1a", 0.4976, 0.9328, 0.0586], ["B", "1a", 0.502, 0.4975, 0.5034], ["B", "1a", 0.9381, 0.0529, 0.4995], ["O", "1a", 0.0242, 0.6023, 0.7735], ["O", "1a", 0.0844, 0.9072, 0.4943], ["O", "1a", 0.245, 0.4036, 0.981], ["O", "1a", 0.3507, 0.631, 0.4954], ["O", "1a", 0.3988, 0.9736, 0.2324], ["O", "1a", 0.4966, 0.0788, 0.9132], ["O", "1a", 0.5077, 0.3578, 0.6549], ["O", "1a", 0.6003, 0.7582, 0.0157], ["O", "1a", 0.6462, 0.4931, 0.3574], ["O", "1a", 0.7666, 0.0142, 0.6031], ["O", "1a", 0.9029, 0.4786, 0.0734], ["O", "1a", 0.9744, 0.2255, 0.3981]], "relaxed_in": "r²SCAN+U (U = 1 eV on V)", "starting_structure": "a calculated one from the Alexandria database"}, "values": {"filled_shells": {"Ba 5p": {"electrons_per_atom": 5.9, "centre_eV": -11.47, "lower_mark_eV": -11.6, "upper_mark_eV": -8.3}, "V 3d": {"electrons_per_atom": 3.0, "centre_eV": -2.89, "lower_mark_eV": -7.2, "upper_mark_eV": -0.1}, "B 2p": {"electrons_per_atom": 1.0, "centre_eV": -6.2, "lower_mark_eV": -7.7, "upper_mark_eV": -3.9}, "O 2p": {"electrons_per_atom": 5.0, "centre_eV": -4.63, "lower_mark_eV": -7.8, "upper_mark_eV": -2.3}}, "shares_within_0.3_eV_of_the_valence_band_top_percent": {"V 3d": 74, "O 2p": 22, "B 2p": 1, "the rest": 2}, "shares_within_0.3_eV_of_the_conduction_band_bottom_percent": {"V 3d": 75, "O 2p": 20, "B 2p": 1, "Ba 5d": 1, "the rest": 2}, "shares_of_the_highest_filled_state_percent": {"V 3d": 70, "O 2p": 27, "B 2p": 2, "the rest": 2}, "shares_of_the_lowest_empty_state_percent": {"V 3d": 76, "O 2p": 20, "B 2p": 2, "Ba 5d": 1, "the rest": 2}, "other_spins_edge_below_the_valence_band_top_eV": 1.48, "other_spins_edge_above_the_conduction_band_bottom_eV": 1.21, "top_and_bottom_have_opposite_spins": false}, "ground_state": {"method": "r²SCAN+U", "program": "our DFT code", "energy_above_hull_meV_per_atom": 73, "magnetic_order": "ferromagnetic"}, "notes_on_the_results": {"notes": ["The highest energy at which Ba 5p holds most of the states is −11.33 eV, and the next band begins 2.25 eV above that.", "The remaining notes are on the crystal's structure and ground state.", "The crystal's relaxation began in space group R32 with 20 atoms in the primitive cell, and didn't keep that symmetry.", "The electrons with a U may settle in several states, and this is the lowest that a search found in this cell."]}, "run_times": {"this_property": ["Our DFT code, r²SCAN+U single point with density of states, 2 runs (40 atoms, 60 k-points, 480-point k-mesh for the density of states, spin-polarised): 10 to 13 min each on 16 vCPUs (AMD EPYC).", "Of these, the runs added for the analysis of the shells (methods run: r²SCAN+U) used 3.4 vCPU-hours.", "Of these, the runs added for the analysis of the band edges (methods run: r²SCAN+U) used 2.7 vCPU-hours.", "A calculation may also rest on runs that weren't added for it."]}}